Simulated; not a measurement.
{"formula": "CoSn3", "space_group": "P2_1/m", "property": "relaxed structure and formation energy", "method": {"name": "r²SCAN", "program": "dft", "known_error": "On magnetic metals in our tests, it missed measured formation enthalpies by 0.08 eV per atom and volumes by 2% on average. Its competing phases and elements may have used any of our builds. Put on one zero, their energies agreed within 0.13 meV per atom in nine of ten, but about one magnetic run in fifty ended in another state."}, "notes": ["A learned potential took the relaxation's first steps, and DFT finished it. No distortion of lower symmetry was looked for, except any that an order of spins or orbitals brings, so the crystal may be unstable against one.", "The values with spin–orbit coupling rest on a further run, with no atom moved and the spins started along c. All the others leave it out.", "The hull is built from a list of measured and predicted phases of these elements, in the same method. Most of those were relaxed by a learned potential and then loosely by DFT, which in a few left the potential's cell as it was.", "In our tests the cohesive energies of 22 transition metals missed by 0.4 eV per atom on average, and a compound carries its elements' errors in proportion.", "The states at the Fermi level are averaged over about 0.1 eV.", "A label such as Sn1 counts that element's sites, in the structure's order.", "The formation energy is relative to ferromagnetic fcc Co (lower in r²SCAN than its usual form) and grey Sn.", "r²SCAN puts the magnetic metals Cr, Fe and Co too low in energy beside many of their compounds, so one that has been made can seem unstable, most of all where that element is among its competing phases. In our tests, the formation energies of CoSb, Co₂P, Zr₂Co, HfCo₂, FeGe, FeSi and Cr₃Si lay about 0.1 to 0.2 eV per atom above measured ones, but those of Pt's alloys with Cr or Fe (CrPt₃, FePt, FePt₃ and Fe₃Pt) lay about as far below. r²SCAN puts grey tin, the reference for Sn, about 0.1 eV per atom too far below white tin, the metal (against the real difference in Mehl et al., arXiv:2010.07168). So a metal's formation energy can be about 0.1 eV too high for each Sn atom, as our fit to measured intermetallics also finds, with a wide scatter. That changes its energy above the hull only where elemental Sn is a competing phase.", "r²SCAN can give a metal moments that are too large, or that the real one lacks, and can choose the wrong order."], "structure": {"cell": {"a": 5.253, "b": 4.52, "c": 7.422, "beta": 91.69}, "sites": [["Co", "2e", 0.151, 0.25, 0.0954], ["Sn", "2e", 0.3409, 0.25, 0.4365], ["Sn", "2e", 0.6573, 0.25, 0.0824], ["Sn", "2e", 0.9912, 0.25, 0.7415]], "relaxed_in": "r²SCAN", "before_relaxation": {"source": "a calculated one from the Alexandria database", "space_group": "P2_1/m", "cell": {"a": 5.285, "b": 4.589, "c": 7.365, "beta": 92.61}, "sites": [["Co", "2e", 0.1549, 0.25, 0.0845], ["Sn", "2e", 0.3451, 0.25, 0.4334], ["Sn", "2e", 0.6594, 0.25, 0.083], ["Sn", "2e", 0.987, 0.25, 0.7377]]}}, "values": {"formation_energy_eV_per_atom": 0.139, "energy_above_hull_meV_per_atom": 139, "cohesive_energy_eV_per_atom": 3.49, "band_gap_eV": 0.0, "states_at_fermi_level_per_eV_per_atom": 0.36, "unenhanced_sommerfeld_coefficient_mJ_per_K2_per_mol_of_atoms": 0.84, "density_g_per_cm3": 7.83, "volume_Å3_per_atom": 22.02, "magnetic_order": "ferromagnetic", "kind_of_order_is_decided_in_this_method": true, "net_moment_μB_per_formula_unit": 0.95, "formation_energy_with_spin_orbit_eV_per_atom": 0.142, "band_gap_with_spin_orbit_eV": 0.0, "states_at_fermi_level_with_spin_orbit_per_eV_per_atom": 0.37, "dimensions_of_bonding": 3, "is_polar": false, "nearest_neighbours_Å": {"Co–Sn": 2.59}, "neighbours": {"Co": "8 Sn at 2.59 to 2.82 Å and 2 Co at 3.08 Å", "Sn1": "1 Co at 2.69 Å and 6 Sn at 2.95 to 3.15 Å", "Sn2": "4 Co (1 at 2.59, 1 at 2.66 and 2 at 2.82 Å) and 6 Sn at 3.04 to 3.18 Å", "Sn3": "3 Co (2 at 2.68 and 1 at 2.73 Å) and 6 Sn (1 at 2.96, 3 at 3.12 and 2 at 3.18 Å)"}, "lowest_mixture_of_other_formulas": [{"formula": "Sn", "share_of_atoms": 0.75}, {"formula": "Co", "share_of_atoms": 0.25}], "energy_above_that_mixture_meV_per_atom": 139}, "measured": ["Measured on CoSn3 (phase not stated): band gap 0 eV (metallic, no gap)."], "notes_on_the_results": {"notes": ["Another structure of this formula, one from the Materials Project in space group I4_1/acd, lies 48 meV per atom below the crystal. That structure has a formation energy of 0.091 eV per atom and 21.2 Å³ per atom, and is listed with 32 atoms in its primitive cell. On its own mesh of k-points, that structure's gap is zero in r²SCAN. The Materials Project or the COD lists a sample in that space group."]}, "run_times": {"relaxation_and_ground_state": ["The learned potential PET-OMat, first guess at the structure, which DFT may not use (8 atoms): 9 s on 4 vCPUs (Intel Xeon).", "r²SCAN single point, 7 runs (8 atoms): from 12 s (196 k-points, light settings) to 68 s (196 k-points, spin-polarised, light settings) on 4 vCPUs (AMD EPYC), summing to 3.1 min.", "r²SCAN single point, 15 runs (spin-polarised): from 11 s (16 atoms, 98 k-points, light settings) to 91 s (32 atoms, 144 k-points) on 16 vCPUs (AMD EPYC), summing to 6.5 min.", "r²SCAN relaxation, 4 runs (spin-polarised): from 24 s (8 atoms, 224 k-points, 6 steps) to 71 s (32 atoms, 70 k-points, 5 steps) on 16 vCPUs (AMD EPYC), summing to 2.8 min.", "r²SCAN single point with band energies (8 atoms, 576 k-points, bands at 378 k-points, spin-polarised): 35 s on 16 vCPUs (AMD EPYC).", "r²SCAN single point with density of states (8 atoms, 120 k-points, 960-point k-mesh for the density of states, spin-polarised): 23 s on 16 vCPUs (AMD EPYC).", "r²SCAN+SOC single point with density of states (8 atoms, 120 k-points, 960-point k-mesh for the density of states): 54 s on 16 vCPUs (AMD EPYC).", "Together these used 3.2 vCPU-hours."]}}